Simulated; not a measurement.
{"formula": "Sm(NH2SO3)3·2H2O", "space_group": "P-1", "property": "band gap under pressure", "method": {"name": "r²SCAN+rVV10, from cells of slightly less and more volume with the shape and atoms relaxed, at 0 K", "program": "our DFT code", "known_error": "In our tests of r²SCAN on nine mostly stiff crystals without moments, the gap's dE/d ln V was on average 1.0 eV from the measured one and its dE/dP 7 meV per GPa, though a soft crystal's error per GPa can be many times that; none of those tests used our PAW files with 4f in the core."}, "notes": ["Its molecules, chains or layers are only weakly bound to one another, so the modulus, and any slope per GPa, is rough.", "With 4f held in the core, the band edges are those of the other electrons, and the real crystal may have a 4f level between them.", "The remaining notes are on the crystal's structure and ground state.", "Sm is calculated as trivalent, with its 4f electrons held in the core, so their moment and levels are left out. Its PAW file is pslibrary's, regenerated with an added f projector that was set by agreement with VASP.", "Sm's empty 4f level may really lie below the conduction band, and narrow the gap.", "The gap in r²SCAN+rVV10 is usually too narrow, unless a real 4f level lies inside it."], "structure": {"cell": {"a": 7.733, "b": 8.908, "c": 9.094, "alpha": 117.66, "beta": 94.5, "gamma": 92.37}, "sites": [["Sm", "2i", 0.2227, 0.3773, 0.215], ["N", "2i", 0.2173, 0.9122, 0.254], ["N", "2i", 0.2326, 0.3302, 0.6946], ["N", "2i", 0.3209, 0.8665, 0.738], ["H", "2i", 0.1209, 0.9732, 0.3247], ["H", "2i", 0.1311, 0.2427, 0.6232], ["H", "2i", 0.1923, 0.4498, 0.7501], ["H", "2i", 0.2791, 0.0231, 0.1391], ["H", "2i", 0.3013, 0.0236, 0.9652], ["H", "2i", 0.3267, 0.3257, 0.8794], ["H", "2i", 0.3184, 0.9007, 0.3267], ["H", "2i", 0.3874, 0.7858, 0.7674], ["H", "2i", 0.3956, 0.9036, 0.6709], ["H", "2i", 0.5068, 0.3469, 0.9895], ["S", "2i", 0.1369, 0.7651, 0.6206], ["S", "2i", 0.1393, 0.7234, 0.1044], ["S", "2i", 0.3944, 0.3226, 0.5843], ["O", "2i", 0.0297, 0.2457, 0.9546], ["O", "2i", 0.0345, 0.7374, 0.7359], ["O", "2i", 0.0663, 0.88, 0.5638], ["O", "2i", 0.1202, 0.6058, 0.1754], ["O", "2i", 0.1737, 0.602, 0.4845], ["O", "2i", 0.2643, 0.6724, 0.9823], ["O", "2i", 0.3079, 0.0951, 0.0866], ["O", "2i", 0.323, 0.2884, 0.4169], ["O", "2i", 0.3806, 0.3439, 0.989], ["O", "2i", 0.4942, 0.1859, 0.5775], ["O", "2i", 0.4871, 0.4926, 0.6797]], "relaxed_in": "r²SCAN+rVV10", "starting_structure": "a calculated one from the Materials Project"}, "values": {"gap_slope_with_pressure_meV_per_GPa": 107, "gap_slope_with_log_volume_eV": -3.01, "least_direct_gap_slope_with_log_volume_eV": -2.75, "hydrostatic_bulk_modulus_GPa": 28.2}, "ground_state": {"method": "r²SCAN+rVV10", "program": "our DFT code", "energy_above_hull_meV_per_atom": 70, "band_gap_eV": 6.24, "magnetic_order_without_4f_moments": "none"}, "notes_on_the_results": {"notes": ["With 2% less and more volume (steps of 0.02 in ln V), and the shape and atoms relaxed, the pressure changes by +0.61 and −0.52 GPa, which is a bulk modulus of 28.2 GPa. Each 1% of volume changes a by 0.32%, b by 0.52% and c by 0.18%, and the angles too.", "The r²SCAN+rVV10 gap changes by +61 meV when squeezed and by −59 meV when stretched, so dE/d ln V is −3.01 eV and dE/dP is 107.0 meV per GPa.", "The least direct gap changes by +55 meV when squeezed and by −55 meV when stretched, so its dE/d ln V is −2.75 eV and its dE/dP is 97.7 meV per GPa."]}, "run_times": {"this_property": ["Our DFT code, r²SCAN+rVV10 relaxation in a fixed cell, 9 runs (56 atoms, 80 k-points): from 27 s (2 steps) to 2.0 min (8 steps) on 16 vCPUs, summing to 13 min.", "Our DFT code, r²SCAN+rVV10 single point with band energies, 3 runs (56 atoms, 3×3×3 k-mesh): from 15 s (bands at 52 k-points) to 26 s (bands at 61 k-points) on 16 vCPUs (AMD EPYC), summing to 65 s.", "Together these used 3.8 vCPU-hours."]}}